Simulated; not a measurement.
{"formula": "CaLaCrWO6", "space_group": "Pc", "property": "effective masses", "method": {"name": "r²SCAN+U without spin–orbit coupling or phonons, as the bare bands' conductivity masses, averaged over each edge's carriers at 300 K", "program": "The DFT code and BoltzTraP2 26.3.1"}, "notes": ["A carrier's mass is the harmonic mean over directions.", "The distance to the next band is the least at one k-point, among the states within 0.1 eV of the edge.", "A density-of-states mass is that of one band with both spins which would hold as many carriers.", "Spin–orbit coupling on its heavy atoms can change the masses markedly.", "The moments are held in their order, which a real crystal may have lost at 300 K. Another order, even of nearly the same energy, can halve or double a heavy mass.", "These masses can depend strongly on the U, and with the same U two codes differed by a quarter in one of our tests. Real carriers in such a crystal may hop as small polarons, which are left out.", "Coordinates of k are in the reciprocal axes of the conventional cell.", "The remaining notes are on the crystal's structure and ground state.", "The gap in r²SCAN+U may be too narrow, but a U on Mo or W can also open a gap in a crystal that is really a metal.", "The magnetic orders were compared without spin–orbit coupling, which is strong on W, and can change which is lowest.", "r²SCAN+U can choose the wrong magnetic order, or give one to a crystal that really has none."], "caution": "Some of these results are doubtful; see the notes after them.", "values": {"electron_mass_mₑ": 5.3, "electron_masses_by_direction_mₑ": {"at 8° from the normal to the ab plane": 4.0, "at 8° from a": 6.1, "along b": 6.5}, "electron_density_of_states_mass_mₑ": 3.9, "effective_density_of_conduction_states_at_300_K_per_cm3": 1.9e+20, "conduction_bottom_at": "Γ", "distance_to_the_next_conduction_band_of_its_spin_eV": 0.0, "distance_to_the_conduction_bottom_of_the_other_spin_eV": 0.02, "hole_mass_mₑ": 3.0, "hole_masses_by_direction_mₑ": {"along b": 1.8, "at 3° from a": 2.5, "at 3° from the normal to the ab plane": 20}, "hole_density_of_states_mass_mₑ": 4.0, "effective_density_of_valence_states_at_300_K_per_cm3": 2e+20, "valence_top_at": "zone-boundary point k = (0.5, 0.5, −0.5)", "distance_to_the_next_valence_band_of_its_spin_eV": 0.0, "distance_to_the_valence_top_of_the_other_spin_eV": 1.35}, "structure": {"cell": {"a": 5.516, "b": 5.611, "c": 9.573, "beta": 125.83}, "sites": [["Ca", "2a", 0, 0.2012, 0], ["La", "2a", 0.4799, 0.288, 0.5045], ["Cr", "2a", 0.7369, 0.2498, 0.2512], ["W", "2a", 0.2386, 0.2502, 0.7524], ["O", "2a", 0.0652, 0.0363, 0.2915], ["O", "2a", 0.3999, 0.4574, 0.2082], ["O", "2a", 0.4893, 0.0309, 0.707], ["O", "2a", 0.5773, 0.2659, 1.003], ["O", "2a", 0.909, 0.227, 0.4996], ["O", "2a", 0.9831, 0.4636, 0.7997]], "relaxed_in": "r²SCAN+U (U = 1 eV on Cr and 3 eV on W)", "starting_structure": "a calculated one from the Alexandria database"}, "ground_state": {"method": "r²SCAN+U", "program": "dft", "energy_above_hull_meV_per_atom": 74, "magnetic_order": "ferrimagnetic"}, "notes_on_the_results": {"notes": ["Two bands of one spin meet at the valence top, to within 5 meV.", "The remaining notes are on the crystal's structure and ground state.", "The lowest calculated mixture of competing phases rests on the fitted energy of W, with which that metal's compounds are usually off by 0.1 eV for each of its atoms, and seldom by over 0.3. Alloys and other metal-rich compounds of W are left out in r²SCAN+U, and one of them might lower the mixture.", "In rougher runs, whose k-points may differ, another magnetic order lies only 2.5 meV per Cr or W atom above the one that is given, and has a gap in r²SCAN+U that is about 0.5 eV wider."], "on_the_method": {"known_error": "We have no test on magnets or on bands as narrow as its electrons', whose masses depend strongly on the functional and the U, and whose real carriers often hop as small polarons."}}, "run_times": {"this_property": ["r²SCAN+U single point with band energies, 6 runs (20 atoms, 150 k-points, spin-polarised): from 30 s (bands at 1 k-point) to 2.0 min (bands at 304 k-points) on 16 vCPUs (AMD EPYC), summing to 7.9 min.", "BoltzTraP2, band interpolation and Boltzmann transport (20 atoms, 9 bands, 586 irreducible k-points): 7 s on 4 vCPUs (AMD EPYC).", "Together these used 2.1 vCPU-hours."]}}